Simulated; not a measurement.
{"series": "Capture at the (-1/-2) level of Ge_C in diamond, alone and with a neighbouring defect", "what_changes": "the neighbour", "about": "These values are gathered from the members' own records, and the series may have further members that aren't given here. A pair of members is compared in the methods that have both. The methods disagree on it if two put it in opposite orders, each by more than any stated margin, and it's otherwise too close to tell if one is within that margin. Signs are counted likewise. A percentage is null where the mean size is within the margin. Agreement between methods doesn't show that they're right.", "quantities": [{"quantity": "the level above the valence band, in eV", "methods_and_checks": ["DFT, in supercells of 120 to 224 sites, with the screened hybrid HSE06, r²SCAN with 1/ε∞ of exact exchange (DD-r²SCAN), the middle-range hybrid HISS and plain r²SCAN. Each has its own band edges and its own curves, along the line between the two charges' minima. A small v is a vacancy. HSE06's levels passed their lab check, missing 55 measured ones, mostly in Si, Ge and GaN, by 0.13 eV on average (10% of the gap), while HISS's and r²SCAN's failed it. HSE06's differences within a host missed by 0.14 eV, nearly their own mean size, its only three in oxides were about 0.4 eV too shallow, and no gate oxide or silicon nitride was checked."], "members": [{"member": "Ge_C–v_C", "HSE06": 2.76, "DD-r²SCAN": 2.87, "HISS": 2.99, "r²SCAN": 2.38}, {"member": "Be_C–Ge_C", "note": "Its own record has further notes.", "HSE06": 4.29, "DD-r²SCAN": 4.44, "HISS": 4.68, "r²SCAN": 3.78}, {"member": "Ge_C–Mg_C", "note": "Its own record has further notes. In Ge_C–Mg_C(-1), Mg has left its site. In Ge_C–Mg_C(-2), Mg has left its site. It's outside the gap in r²SCAN.", "HSE06": 4.89, "DD-r²SCAN": 5.08, "HISS": 5.33, "r²SCAN": 4.37}], "agreement": {"margin": 0.03, "all methods": {"on_each_member's_sign": {"agree": 3, "disagree": 0}, "on_each_pair's_order": {"agree": 3, "disagree": 0}}, "DD-r²SCAN against HSE06": {"on_each_member's_sign": {"agree": 3, "disagree": 0}, "on_each_pair's_order": {"agree": 3, "disagree": 0}, "mean_difference": 0.15, "mean_absolute_difference_as_percent_of_the_mean_size": 3.8, "mean_absolute_difference_in_changes_between_members_as_percent_of_their_mean_size": 3.8}, "HISS against HSE06": {"on_each_member's_sign": {"agree": 3, "disagree": 0}, "on_each_pair's_order": {"agree": 3, "disagree": 0}, "mean_difference": 0.353, "mean_absolute_difference_as_percent_of_the_mean_size": 8.9, "mean_absolute_difference_in_changes_between_members_as_percent_of_their_mean_size": 9.9}, "r²SCAN against HSE06": {"on_each_member's_sign": {"agree": 3, "disagree": 0}, "on_each_pair's_order": {"agree": 3, "disagree": 0}, "mean_difference": -0.47, "mean_absolute_difference_as_percent_of_the_mean_size": 11.8, "mean_absolute_difference_in_changes_between_members_as_percent_of_their_mean_size": 6.6}}}, {"quantity": "the mean of the two charges' relaxation energies, in eV", "methods_and_checks": ["DFT, in supercells of 120 to 224 sites, with the screened hybrid HSE06, r²SCAN with 1/ε∞ of exact exchange (DD-r²SCAN), the middle-range hybrid HISS and plain r²SCAN. Each has its own band edges and its own curves, along the line between the two charges' minima. A small v is a vacancy. These missed their lab check: 20 in HSE06, mostly in GaN, were too large by 0.17 eV on average (53% of their mean), as an offset and not a factor, though changes within a host were good to 28%."], "members": [{"member": "Ge_C–v_C", "HSE06": 0.05, "DD-r²SCAN": 0.06, "HISS": 0.08, "r²SCAN": 0.03}, {"member": "Be_C–Ge_C", "note": "Its own record has further notes.", "HSE06": 0.42, "DD-r²SCAN": 0.42, "HISS": 0.44, "r²SCAN": 0.4}, {"member": "Ge_C–Mg_C", "note": "Its own record has further notes. In Ge_C–Mg_C(-1), Mg has left its site. In Ge_C–Mg_C(-2), Mg has left its site.", "HSE06": 0.4, "DD-r²SCAN": 0.41, "HISS": 0.46, "r²SCAN": 0.34}], "agreement": {"margin": 0.03, "all methods": {"on_each_member's_sign": {"agree": 2, "disagree": 0, "too_close_to_tell": 1}, "on_each_pair's_order": {"agree": 2, "disagree": 0, "too_close_to_tell": 1}}, "DD-r²SCAN against HSE06": {"on_each_member's_sign": {"agree": 3, "disagree": 0}, "on_each_pair's_order": {"agree": 2, "disagree": 0, "too_close_to_tell": 1}, "mean_difference": 0.00667, "mean_absolute_difference_as_percent_of_the_mean_size": 2.3, "mean_absolute_difference_in_changes_between_members_as_percent_of_their_mean_size": 2.7}, "HISS against HSE06": {"on_each_member's_sign": {"agree": 3, "disagree": 0}, "on_each_pair's_order": {"agree": 2, "disagree": 0, "too_close_to_tell": 1}, "mean_difference": 0.0367, "mean_absolute_difference_as_percent_of_the_mean_size": 12.6, "mean_absolute_difference_in_changes_between_members_as_percent_of_their_mean_size": 10.8}, "r²SCAN against HSE06": {"on_each_member's_sign": {"agree": 2, "disagree": 0, "too_close_to_tell": 1}, "on_each_pair's_order": {"agree": 2, "disagree": 0, "too_close_to_tell": 1}, "mean_difference": -0.0333, "mean_absolute_difference_as_percent_of_the_mean_size": 11.5, "mean_absolute_difference_in_changes_between_members_as_percent_of_their_mean_size": 10.8}}}, {"quantity": "the classical barrier to capturing an electron, in eV, where the level is in the gap and the curves give one under 2.5", "methods_and_checks": ["DFT, in supercells of 120 to 224 sites, with the screened hybrid HSE06, r²SCAN with 1/ε∞ of exact exchange (DD-r²SCAN), the middle-range hybrid HISS and plain r²SCAN. Each has its own band edges and its own curves, along the line between the two charges' minima. A small v is a vacancy. These missed their lab check: half of 16 in HSE06 were 0.12 to 2.3 eV where the measured activation energy is under 0.09, so a high one doesn't show that the real capture is slow."], "members": [{"member": "Ge_C–v_C", "note": "HSE06's is over 2.5."}, {"member": "Be_C–Ge_C", "note": "Its own record has further notes.", "r²SCAN": 0.02}, {"member": "Ge_C–Mg_C", "note": "Its own record has further notes. In Ge_C–Mg_C(-1), Mg has left its site. In Ge_C–Mg_C(-2), Mg has left its site.", "HSE06": 0.0, "DD-r²SCAN": 0.0, "HISS": 0.01}]}]}